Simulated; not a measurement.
{"material": "amorphous Hf₅₉Zr₄₁ oxide", "family": "amorphous high-κ oxides", "design": {"base": "Hf", "second": "Zr", "second_percent": 41, "third": null, "third_percent": 0, "fourth": null, "fourth_percent": 0, "nitrogen": 0}, "nominal_atomic_percent": {"Hf": 19.67, "O": 66.67, "Zr": 13.67}, "method": "One cell of this glass, which learned potentials quenched from the melt and DFT then relaxed. One cell's values scatter about the glass's. Springs kept the hot anions from pairing. So fast a quench leaves more disorder than a real glass has, and the composition may really crystallise or unmix. VASP then calculated the cells in r²SCAN+rVV10 at one k-point, without spin. A cell counts as relaxed if no force is over 0.15 eV/Å. A learned potential proposes how the ions follow a strain or a field, and directions in which it slides are pinned. That can leave one cell's modulus a fifth too high. The moduli are Voigt's averages, an upper bound. Neighbours are counted within 1.32 times the cation's usual distance to its three nearest anions, and their means are over the cations. The mean bond length averages each kind of bond's median. The formation energy is from the elements' crystals and molecules, whose runs had their own cutoff and k-meshes, with no correction. The electrons' responses are plain r²SCAN's. The spectrum is of independent electrons on a finer mesh, with the empty bands raised by HSE06's shift. Tauc's line is fitted where α is 30,000 to 200,000 per cm, and no gap is given where it ends well below the cells' lowest transitions. The index is at 633 nm, from ε∞ in a finite field, with that spectrum's dispersion.", "check_against_measurements": {"summary": "Against measurements on dense films and bulk glasses of oxides and oxynitrides, this method's mean error, and its root-mean-square error in a change, were: density 1% low and 5% (45 cases); Young's modulus 18% low and 21% (29 cases); index 1% high and 3% (34 cases); dielectric constant κ 3% low and 37% (76 cases); Tauc gap 13% low and 23% (31 cases, and 1 with no value). Over amorphous materials of all sorts, they were 1% high and 2% for 50 bond lengths, and 1% high and 13% for 53 coordination numbers. No formation energy or thermal conductivity was compared.", "properties": {"density": {"bar": "met", "least_change_taken_as_resolved": "12%"}, "Young's modulus": {"bar": "missed, with an error in a change of 21% (23% among films), against a bar of 11% and 64% for predicting no change", "least_change_taken_as_resolved": "26%"}, "refractive index": {"bar": "missed, with an error in a change of 4.1% among films, against a bar of 3.5% and 19% for predicting no change", "least_change_taken_as_resolved": "7%"}, "dielectric constant κ": {"bar": "missed, with an error in a change of 37% (45% among films), against a bar of 15% and 90% for predicting no change", "least_change_taken_as_resolved": "57%"}, "Tauc gap": {"bar": "missed, with an error in a change of 23%, against a bar of 9% and 39% for predicting no change", "least_change_taken_as_resolved": "26%"}, "mean bond length": {"bar": "missed, with an error in a change of 2.7% among films, against a bar of 2% and 22% for predicting no change", "least_change_taken_as_resolved": "4%"}, "mean coordination number": {"bar": "missed, with an error in a change of 13% (15% among films), against a bar of 10% and 69% for predicting no change", "least_change_taken_as_resolved": "17%"}}}, "known_limit": "In the comparison with measurements, five of nine films with much La or Zr had a calculated κ of 1.6 to 1.8 times the measured one, though two of LaLuO₃ had a third too little. So a rise in κ that comes from adding either may not be real.", "atoms_in_the_cell": {"Hf": 20, "O": 66, "Zr": 13}, "density_g_per_cm3": 7.919, "youngs_modulus_gpa": 164.191, "mean_coordination": 6.485, "mean_bond_length_angstrom": 2.121, "formation_energy_ev_per_atom": -3.714, "bulk_modulus_gpa": 150.564, "shear_modulus_gpa": 62.276, "failures": [], "structure_from_the_learned_potential": {"cubic_cell_side_angstrom": 10.76, "positions_angstrom": {"Hf": [[10.24, 7.123, 3.448], [10.624, 0.099, 0.747], [6.743, 7.072, 1.511], [1.688, 9.681, 3.258], [5.219, 2.444, 9.792], [10.725, 4.846, 8.248], [2.059, 5.035, 4.248], [3.062, 6.996, 8.716], [6.163, 5.357, 8.895], [9.675, 0.165, 4.589], [10.439, 8.716, 9.084], [2.421, 1.988, 4.996], [7.169, 8.932, 4.691], [4.811, 0.152, 6.813], [9.376, 5.715, 0.184], [10.711, 3.405, 2.149], [5.788, 2.978, 5.827], [2.831, 3.556, 7.791], [6.8, 8.361, 9.093], [7.975, 0.346, 7.681]], "O": [[0.005, 9.012, 4.514], [3.46, 8.477, 2.996], [8.552, 9.303, 8.724], [1.888, 5.51, 7.843], [2.54, 5.357, 2.216], [3.284, 7.461, 6.634], [0.018, 9.81, 7.186], [5.11, 0.435, 1.748], [0.329, 3.241, 7.002], [0.915, 3.272, 4.234], [0.734, 0.843, 5.333], [0.804, 0.053, 9.463], [4.291, 3.421, 0.927], [10.498, 8.928, 0.213], [6.579, 8.599, 2.778], [9.277, 1.555, 6.179], [10.184, 6.653, 9.248], [6.121, 4.66, 6.975], [1.517, 8.216, 8.352], [1.708, 2.704, 1.429], [6.677, 5.236, 2.529], [6.821, 1.28, 9.404], [10.696, 0.033, 2.747], [5.325, 9.622, 5.305], [3.278, 8.471, 10.433], [2.294, 1.653, 7.186], [7.45, 6.723, 7.85], [3.311, 3.188, 3.407], [2.379, 6.171, 10.445], [7.373, 6.413, 10.386], [9.306, 4.166, 9.512], [2.949, 3.952, 5.833], [3.532, 10.139, 8.068], [3.98, 5.872, 4.237], [4.784, 6.483, 1.411], [6.588, 8.862, 0.251], [9.578, 5.23, 6.566], [8.783, 4.074, 1.348], [8.602, 7.321, 4.714], [1.462, 3.489, 9.324], [2.566, 9.407, 5.172], [6.227, 9.869, 7.911], [5.767, 3.204, 3.802], [9.37, 1.388, 8.73], [4.171, 4.453, 9.186], [3.64, 1.286, 10.375], [7.944, 10.564, 3.484], [1.047, 7.854, 2.317], [8.907, 6.932, 1.829], [7.796, 3.981, 5.094], [8.594, 0.159, 0.487], [5.102, 7.096, 8.926], [6.712, 3.791, 10.01], [1.156, 6.713, 4.977], [7.16, 2.019, 1.461], [2.046, 10.532, 1.203], [8.376, 9.931, 5.946], [6.135, 7.197, 5.293], [4.682, 2.376, 7.846], [2.7, 0.664, 3.503], [9.335, 2.427, 3.552], [0.371, 4.91, 0.806], [10.196, 2.095, 0.655], [10.415, 5.13, 3.548], [4.362, 1.564, 5.425], [6.648, 1.358, 6.514]], "Zr": [[9.838, 3.452, 5.383], [2.731, 10.315, 9.868], [4.64, 4.663, 2.663], [4.178, 7.858, 4.897], [6.961, 10.518, 1.63], [2.888, 7.355, 1.364], [7.579, 3.37, 2.873], [8.404, 2.344, 10.461], [1.312, 8.391, 6.236], [3.441, 1.522, 1.844], [2.364, 4.226, 0.226], [0.345, 1.087, 7.488], [7.639, 5.948, 6.004]]}}, "structure_relaxed_by_dft": {"cubic_cell_side_angstrom": 10.681, "positions_angstrom": {"Hf": [[10.09, 6.958, 3.429], [10.585, 0.091, 0.725], [6.683, 7.093, 1.496], [1.646, 9.607, 3.248], [5.223, 2.238, 9.963], [0.021, 4.825, 8.177], [2.347, 4.991, 4.423], [3.029, 6.961, 8.616], [6.06, 5.254, 8.875], [9.553, 0.246, 4.507], [10.398, 8.673, 9.016], [2.442, 1.961, 4.956], [7.108, 8.925, 4.63], [4.764, 0.221, 6.871], [9.284, 5.69, 0.163], [10.606, 3.426, 2.189], [5.694, 2.986, 5.769], [2.854, 3.366, 7.879], [6.767, 8.268, 8.972], [7.937, 0.376, 7.634]], "O": [[10.641, 8.905, 4.449], [3.427, 8.424, 2.954], [8.52, 9.217, 8.631], [1.963, 5.384, 7.754], [2.573, 5.321, 2.287], [3.197, 7.305, 6.483], [0.016, 9.743, 7.074], [4.966, 0.614, 0.831], [0.462, 3.217, 6.908], [0.948, 3.449, 4.224], [0.728, 0.879, 5.198], [0.86, 10.644, 9.385], [4.314, 3.393, 0.999], [10.403, 8.841, 0.236], [6.374, 8.623, 2.739], [9.241, 1.558, 6.185], [10.134, 6.597, 9.19], [6.007, 4.64, 6.947], [1.418, 8.028, 8.15], [1.705, 2.715, 1.535], [6.684, 5.292, 2.583], [6.874, 1.191, 9.383], [10.644, 0.04, 2.712], [5.286, 9.616, 5.292], [3.105, 8.42, 10.357], [2.353, 1.497, 7.107], [7.404, 6.619, 7.82], [3.317, 3.207, 3.466], [2.363, 6.08, 10.346], [7.29, 6.333, 10.318], [9.253, 4.137, 9.417], [3.226, 3.816, 5.924], [3.572, 9.927, 8.113], [4.152, 5.862, 4.232], [4.763, 6.434, 1.34], [6.581, 8.817, 0.207], [9.513, 5.203, 6.527], [8.686, 4.019, 1.263], [8.509, 7.299, 4.664], [1.342, 3.503, 9.295], [2.495, 9.319, 5.143], [6.209, 9.798, 7.835], [5.751, 3.159, 3.715], [9.389, 1.367, 8.707], [4.122, 4.353, 9.216], [3.178, 1.737, 10.116], [7.864, 10.5, 3.374], [1.008, 7.781, 2.324], [8.82, 6.927, 1.783], [7.672, 3.888, 5.14], [8.561, 0.132, 0.507], [5.046, 7.04, 8.853], [6.646, 3.684, 9.956], [1.021, 6.481, 4.841], [7.105, 2.013, 1.501], [2.054, 10.528, 1.21], [8.295, 9.921, 5.866], [6.105, 7.217, 5.337], [4.69, 2.193, 7.937], [2.809, 0.627, 3.479], [9.294, 2.308, 3.576], [0.363, 4.944, 0.916], [10.163, 2.085, 0.699], [9.713, 4.919, 3.567], [4.36, 1.492, 5.361], [6.608, 1.401, 6.492]], "Zr": [[9.795, 3.476, 5.353], [2.813, 10.373, 9.868], [4.694, 4.673, 2.605], [4.185, 7.908, 4.855], [6.895, 10.525, 1.485], [2.799, 7.268, 1.357], [7.6, 3.439, 2.929], [8.396, 2.37, 10.376], [1.203, 8.232, 6.108], [3.351, 1.588, 1.821], [2.373, 4.156, 0.217], [0.356, 1.049, 7.402], [7.547, 5.896, 5.968]]}}, "run_times": ["melt and quench on the learned potential PET-MAD-S 1.6 (with VASP's single points, to correct its pressure), 5 runs (99 to 102 atoms): 4,245 to 8,058 s each on 4 vCPUs (AMD EPYC, Intel Xeon).", "r²SCAN+rVV10 relaxation in VASP, 6 runs (99 to 102 atoms): 340 to 834 s each on 16 vCPUs (AMD EPYC, Intel Xeon).", "r²SCAN response to a field in VASP, 4 runs (102 atoms): 1,096 to 2,165 s each on 16 vCPUs (AMD EPYC, Intel Xeon).", "r²SCAN+rVV10 force constants in VASP, 4 runs (102 atoms): 559 to 1,172 s each on 16 vCPUs (AMD EPYC, Intel Xeon).", "r²SCAN+rVV10 elastic constants in VASP, 6 runs (99 to 102 atoms): 813 to 1,940 s each on 16 vCPUs (AMD EPYC, Intel Xeon).", "HSE06 levels in VASP, 4 runs (102 atoms): 239 to 443 s each on 16 vCPUs (AMD EPYC).", "r²SCAN optical spectrum in VASP, 4 runs (102 atoms): 602 to 959 s each on 16 vCPUs (AMD EPYC, Intel Xeon).", "melt and quench on the learned potential PET-MAD-S 1.6 (102 atoms): 8,757 s on 4 vCPUs (AMD EPYC)."]}